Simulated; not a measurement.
{"formula": "ScPdAu", "space_group": "Cmcm", "property": "Bader charges", "method": {"name": "r²SCAN, with Bader's analysis of the density", "program": "our DFT code", "known_error": "In our tests on over 100 crystals, our DFT code's and VASP's mean charges of an element differed by 0.01 e in the median, and by about 0.3 e at most, in perchlorates, where our DFT code's match a calculation with all the electrons."}, "notes": ["A Bader charge is not an oxidation state: in a salt it's usually smaller, and in an alloy it also counts how the atoms share the space.", "Our own script averages the atoms' charges, and gives any maximum of the density on a bond between two like atoms of a non-metal or metalloid to those atoms.", "Electrons between the atoms, as in an electride, count as an atom's unless the density has a maximum there.", "The values leave out spin–orbit coupling."], "structure": {"cell": {"a": 4.518, "b": 8.497, "c": 5.553}, "sites": [["Sc", "4c", 0, 0.31, 0.25], ["Pd", "4a", 0, 0, 0], ["Au", "4c", 0, 0.631, 0.25]], "relaxed_in": "r²SCAN", "starting_structure": "a calculated one from the Alexandria database"}, "values": {"mean_charges_e": {"Sc": 1.7, "Pd": -0.54, "Au": -1.16}, "mean_basin_volumes_Å3": {"Sc": 10.4, "Pd": 19.4, "Au": 23.5}}, "ground_state": {"method": "r²SCAN", "program": "our DFT code", "energy_above_hull_meV_per_atom": 85, "magnetic_order": "none"}, "run_times": {"this_property": ["Our DFT code, r²SCAN single point with Bader charges (6 atoms, 864 k-points): 38 s on 4 vCPUs (Intel Xeon)."]}}